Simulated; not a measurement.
{"formula": "CaNi2Sb2", "space_group": "C2/m", "property": "Bader charges", "method": {"name": "r²SCAN, with Bader's analysis of the density", "program": "our DFT code", "known_error": "In our tests on over 100 crystals, our DFT code's and VASP's mean charges of an element differed by 0.01 e in the median, and by about 0.3 e at most, in perchlorates, where our DFT code's match a calculation with all the electrons."}, "notes": ["A Bader charge is not an oxidation state: in a salt it's usually smaller, and in an alloy it also counts how the atoms share the space.", "Our own script averages the atoms' charges, and gives any maximum of the density on a bond between two like atoms of a non-metal or metalloid to those atoms.", "Electrons between the atoms, as in an electride, count as an atom's unless the density has a maximum there.", "The values leave out spin–orbit coupling."], "caution": "The crystal's structure or ground state is in some doubt; see the notes after the results.", "structure": {"cell": {"a": 5.971, "b": 6.382, "c": 5.944, "beta": 117.02}, "sites": [["Ca", "2a", 0, 0, 0], ["Ni", "4h", 0, 0.2073, 0.5], ["Sb", "4i", 0.3917, 0, 0.7198]], "relaxed_in": "r²SCAN", "starting_structure": "a calculated one from the Alexandria database"}, "values": {"mean_charges_e": {"Ca": 1.43, "Ni": -0.32, "Sb": -0.39}, "mean_basin_volumes_Å3": {"Ca": 14.6, "Ni": 15.7, "Sb": 27.4}}, "ground_state": {"method": "r²SCAN", "program": "our DFT code", "energy_above_hull_meV_per_atom": 21, "magnetic_order": "none"}, "notes_on_the_results": {"notes": ["The remaining notes are on the crystal's structure and ground state.", "Another structure of this formula, one from Alexandria in space group P4/nmm, lies 7 meV per atom below the crystal."]}, "run_times": {"this_property": ["Our DFT code, r²SCAN single point with Bader charges (5 atoms, 980 k-points): 27 s on 4 vCPUs (AMD EPYC)."]}}